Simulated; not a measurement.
{"property": "capture of carriers at a defect's level", "host": "zinc-blende ZnSe", "formula": "ZnSe", "space_group": "F-43m", "defect": "Ti on a site of Zn", "symbol": "Ti_Zn", "level": "(+2/+1)", "series": ["Capture at the levels of Ti_Zn in zinc-blende ZnSe", "Capture at the (+2/+1) level of Ti_Zn in zinc-blende ZnSe, alone and with a neighbouring defect", "Capture at the (+2/+1) level of defects on a site of Zn in zinc-blende ZnSe", "Capture at the (+2/+1) level of Ti on a cation's site, in several hosts"], "method": "Every value is calculated by DFT, and not measured, in our plane-wave PAW DFT code. Each is under its method's name: the screened hybrid HSE06; DD-r²SCAN, which is r²SCAN with a share of 1/ε∞ = 0.156 of unscreened exact exchange; the middle-range hybrid HISS; or plain r²SCAN, whose gap is too narrow. The cell has 216 sites, on r²SCAN's lattice, with one mean-value k-point and smooth cutoffs centred on 330 eV (HSE06 and HISS) and 360 eV (DD-r²SCAN and r²SCAN). The defect's runs and the band edges take large frozen cores for Se. Each charge's start came from a search of many sites, shapes and spins in r²SCAN and HSE06. HSE06 relaxed those starts. To find two states that a downhill path joins, one charge's structure is then given the other charge and relaxed. Each method relaxed both states at those spins, and followed each along the line through the minima, with closed shells kept unpolarised. Lower electronic states were searched for at both minima's structures, and not at the other points. The points take a looser SCF tolerance than the default, which moved a test's energy by under 0.2 meV. Where the carrier leaves its orbital on the defect, the difference of the two curves is extended as a straight line. Levels have Kumagai and Oba's correction (Phys. Rev. B 89, 195205), and count from that method's own band edges. The ions beyond the cell are added, as a second vibration that a point charge displaces, to the relaxation energies, Huang–Rhys factors, light, barriers and cross-sections. Cross-sections follow Alkauskas, Yan and Van de Walle (Phys. Rev. B 90, 075202), on each method's anharmonic curves. All take HSE06's electron–phonon coupling with the bands within 26 meV of the edge, uncorrected for the cell's charge, and a point charge's Sommerfeld factor at HSE06's harmonic mean mass. That analysis is by our own code. There is no spin–orbit coupling, dispersion term, vibrational entropy or narrowing of the gap by vibrations.", "lab_check": {"result": "This kind missed most of the marks that were set before it was compared with measurements. Only its levels passed. The figures are HSE06's, mostly for Si, Ge and GaN, and no gate oxide or silicon nitride was checked.", "levels": "Passed in HSE06 and DD-r²SCAN, and missed in the other two. 55 of 57 were found, and missed by 0.13 eV on average (10% of the gap), and by up to 0.67. DD-r²SCAN's missed by 0.13, HISS's by 0.18 and r²SCAN's by 0.28. Differences within a host missed by 0.14 eV, which is 90% of their mean size, though those over 0.2 eV had the right sign in 93% of pairs. The only three in oxides (Ga₂O₃ and ZnO) were all about 0.4 eV too shallow (34 to 71% of their depth). HSE06's gaps of GaN and AlN are 8% too narrow, and the other hybrids' 5 to 16% too wide. Oxides' gaps may be further off.", "relaxation_energies": "Missed. 20 were too large by 0.17 eV on average (53% of the measured mean), as an offset and not a factor, and the other hybrids' were larger still. In GaN about 0.07 eV of that comes from how the measured ones are defined. Changes within a host were good to 28%, and those over 0.1 eV had the right sign in 96% of pairs. Ten phonon energies were 37% too low, largely as they leave out the ions beyond the cell.", "light": "Missed. All 16 energies were too low, by 0.45 eV on average (17%; DD-r²SCAN's missed by 12% and HISS's by 11%) and by up to 1.3 in ZnO, though changes over 0.2 eV within a host all had the right sign. Ten widths in GaN were within 11% on average, but their order was unreliable.", "cross_sections": "Missed badly. 30 of 44 got a value. The 16 that release under three times their relaxation energy were off by a median factor of 10, and by up to 10⁵. The other 14 were off by a median factor of about 6,000, and by up to 10¹⁰ or more, nearly all too low, as were all 7 at attractive centres.", "barriers": "Missed. The cross-sections' own had a value for only 11, which missed by 0.02 eV on average, or as much as their size. Of the 16 classical barriers on the curves, 8 were under 0.1 eV, and the rest were 0.12 to 2.3 eV. So a high barrier or a small cross-section here doesn't show that the real capture is slow."}, "known_error": "A random sample, of 69 levels of 25 defects, was repeated in HSE06 in a cell about twice as large, at one k-point. In gaps over 2 eV the levels moved by 0.3% of the gap on average, the relaxation energies by 1.5% of their mean and the barriers by 5% of theirs. In narrower gaps those were 1.3%, 7% and 27%, the last mostly in a few cases. Cross-sections typically moved under twofold, but at worst by over 10⁵ (in Ge). By the later, fuller set of those repeats, about one in nine distances between the minima, and one in seven Huang–Rhys factors, moved by 10% or more. Searching 26 crossings in all coordinates changed their barriers by about 20% of their mean, and lowered 5 by over 0.1 eV. In a small cell, VASP's HSE06 repeated 172 sums of the two relaxation energies to 0.3% of their mean in the wider gaps, and to 0.5% in the narrower. In one more it ended in another electronic state, and was 55% higher. A barrier that rests on an extended curve is rough. Searching 47 defects again, with three times the random moves, found a state that was over 0.1 eV lower at 5 of their 154 stable charges (3%), all in oxides.", "definitions": "Q is the mass-weighted distance along the straight line from the higher charge's minimum (x = 0) to the lower's (x = 1). A charge's relaxation energy is its energy at the other's structure above its own minimum. Its phonon energy is from the cell's curvature along Q about that minimum, and its Huang–Rhys factor counts the phonons in its relaxation. A barrier on the curves is the least classical energy at which the two states meet, with the carrier at its band's edge. Tunnelling or a crossing off the line can make a real activation energy far lower, and a repulsive centre's field adds to it. Marcus's is (released − λ)²/4λ, for the mean relaxation energy λ, where the two are within twofold. A capture is inverted if it releases more than the final charge's relaxation energy. Light's energies are vertical ones, between the level and that band's edge. They're given where they lie in the gap and both charges keep the carrier on the defect, and don't show that it glows. A width is at half height, for a Gaussian. It takes one vibration along the line for all those in the cell, and so is narrower than they would give wherever soft and stiff ones both take part. A cross-section is for direct capture by many phonons alone, into one final structure, and is the coefficient over √(3kT/m), with the density-of-states mass. It leaves out capture through excited or hydrogen-like states, other vibrations, Auger capture and light, so a real one can be far larger. The carrier is taken to be in its band, though many oxides trap holes by themselves. A host's atom between the sites, with an empty site beside it, has sometimes just swung aside by about 1 Å, with its bonds whole. A small v is a vacancy.", "band_gap_eV": {"HSE06": 2.42, "DD-r²SCAN": 2.81, "HISS": 2.86, "r²SCAN": 1.87}, "level_above_valence_band_eV": {"HSE06": 0.3, "DD-r²SCAN": 0.46, "HISS": 0.07, "r²SCAN": 0.32}, "distance_between_the_minima_u½Å": {"HSE06": 2.35, "DD-r²SCAN": 2.39, "HISS": 2.55, "r²SCAN": 2.14}, "longest_move_of_an_atom_Å": {"HSE06": 0.09, "DD-r²SCAN": 0.09, "HISS": 0.1, "r²SCAN": 0.08}, "part_of_each_relaxation_energy_from_ions_beyond_the_cell_eV": 0.06, "states": [{"charge": 2, "net_spin_μB": 0, "structure_in_HSE06": "One Ti lies on a 4-fold site of Zn, with 4 Se at 2.40 Å.", "relaxation_energy_eV": {"HSE06": 0.39, "DD-r²SCAN": 0.39, "HISS": 0.46, "r²SCAN": 0.31}, "phonon_energy_meV": {"HSE06": 22, "DD-r²SCAN": 22, "HISS": 23, "r²SCAN": 21}, "Huang_Rhys_factor": {"HSE06": 16.0, "DD-r²SCAN": 17.0, "HISS": 19.0, "r²SCAN": 13.0}}, {"charge": 1, "net_spin_μB": 1, "structure_in_HSE06": "One Ti lies on a 4-fold site of Zn, with 4 Se at 2.48 to 2.49 Å.", "relaxation_energy_eV": {"HSE06": 0.41, "DD-r²SCAN": 0.42, "HISS": 0.49, "r²SCAN": 0.33}, "phonon_energy_meV": {"HSE06": 23, "DD-r²SCAN": 23, "HISS": 23, "r²SCAN": 22}, "Huang_Rhys_factor": {"HSE06": 17.0, "DD-r²SCAN": 17.0, "HISS": 20.0, "r²SCAN": 14.0}}], "electron_capture": {"reaction": "Ti_Zn(+2) + e⁻ → Ti_Zn(+1)", "centre": "attractive", "energy_released_eV": {"HSE06": 2.12, "DD-r²SCAN": 2.35, "HISS": 2.79, "r²SCAN": 1.56}, "barrier_rests_on_an_extended_curve_in": "HSE06", "barrier_on_the_curves_eV": {"HISS": "over 2.5"}, "Marcus's_barrier_eV": {"HSE06": 1.88, "DD-r²SCAN": 2.36, "HISS": "over 2.5", "r²SCAN": 1.21}, "emitted_light_eV": {"HSE06": 1.72, "DD-r²SCAN": 1.94, "HISS": 2.31, "r²SCAN": 1.23}, "its_width_at_0_K_eV": {"HSE06": 0.24, "DD-r²SCAN": 0.24, "HISS": 0.26, "r²SCAN": 0.21}, "absorbed_light_that_frees_the_carrier_eV": {"DD-r²SCAN": 2.74, "r²SCAN": 1.86}, "doubts_on_the_cross_section": "In HSE06 the capture releases over three times its relaxation energy, where one vibration gives far too little, and other routes usually take over. The coupling along the line is very weak, as it is where symmetry forbids it, so other vibrations, or a band just past the edge, may carry the capture. The coupling is that of one of several orbitals of nearly the same energy, so the carrier's own may differ. An attractive centre often captures much faster through its hydrogen-like states.", "direct_multiphonon_cross_section_at_300_K_cm²": {"HSE06": "under 1e-24", "DD-r²SCAN": "under 1e-24", "HISS": "under 1e-24", "r²SCAN": "under 1e-24"}, "in_HSE06": {"coupling_eV_per_u½Å": 0.0003, "coupling_taken_at": "Ti_Zn(+2)", "Sommerfeld_factor_at_300_K": 12.0}}, "hole_capture": {"reaction": "Ti_Zn(+1) + h⁺ → Ti_Zn(+2)", "centre": "repulsive", "energy_released_eV": {"HSE06": 0.3, "DD-r²SCAN": 0.46, "HISS": 0.07, "r²SCAN": 0.32}, "barrier_on_the_curves_eV": {"HSE06": 0.01, "DD-r²SCAN": 0.0, "HISS": 0.09, "r²SCAN": 0.0}, "Marcus's_barrier_eV": {"HSE06": 0.01, "DD-r²SCAN": 0.0, "HISS": 0.09, "r²SCAN": 0.0}, "emitted_light_eV": {"DD-r²SCAN": 0.07}, "absorbed_light_that_frees_the_carrier_eV": {"HSE06": 0.7, "DD-r²SCAN": 0.87, "HISS": 0.55, "r²SCAN": 0.65}, "doubts_on_the_cross_section": "The coupling along the line is very weak, as it is where symmetry forbids it, so other vibrations, or a band just past the edge, may carry the capture.", "direct_multiphonon_cross_section_at_300_K_cm²": {"HSE06": 5e-22, "DD-r²SCAN": 8.2e-22, "HISS": 1.1e-23, "r²SCAN": 7.5e-22}, "its_range_among_the_hybrids_in_decades": 1.9, "in_HSE06": {"coupling_eV_per_u½Å": 0.0, "coupling_taken_at": "Ti_Zn(+2)", "Sommerfeld_factor_at_300_K": 0.015, "coefficient_at_300_K_cm³_per_s": 6.1e-15, "cross_section_cm²": {"150 K": 1.8e-22, "450 K": 7.4e-22}, "its_activation_energy_near_300_K_eV": 0.03}}, "agreement_between_methods": {"the_level_lies": {"in the gap's lower half": "HSE06, DD-r²SCAN, HISS and r²SCAN"}, "the_lower_barrier_on_the_curves_is": {"the hole's": "HSE06, DD-r²SCAN, HISS and r²SCAN"}, "the_electron's_capture_is": {"inverted": "HSE06, DD-r²SCAN, HISS and r²SCAN"}, "the_hole's_capture_is": {"not inverted": "HSE06 and HISS", "inverted": "DD-r²SCAN and r²SCAN"}, "range_of_λ_among_the_hybrids_as_percent_of_its_mean": 18}, "atoms_in_HSE06": {"orbital_that_takes_the_carrier": "By Löwdin's projections at x = 0.5 and one k-point, which can make like atoms differ, it has 82% on Ti1 (mostly d), and 0% on the half of the atoms that is furthest from the defect.", "bonds_and_near_distances_that_change_most_Å_from_+2_to_+1": ["Zn5–Se1 2.586 → 2.500", "Zn4–Se1 2.585 → 2.500", "Se1–Ti1 2.401 → 2.486", "Se2–Zn3 2.584 → 2.500", "Se4–Zn1 2.584 → 2.500", "Zn2–Se3 2.584 → 2.500"], "columns": "atom | place at x = 0, in Å from the defect's middle | move to x = 1, in Å | moments at x = 0 and 1, in μB | Bader charges likewise", "nearest_atoms": ["Ti1 | 0.00 0.00 0.00 | 0.00 0.00 0.00 | 0.00 0.93 | 1.76 1.64", "Se1 | -1.39 -1.39 1.39 | -0.07 -0.04 0.04 | 0.00 0.01 | -0.91 -0.96", "Se2 | -1.39 1.38 -1.38 | -0.07 0.04 -0.04 | 0.00 0.01 | -0.91 -0.96", "Se3 | 1.38 1.39 1.39 | 0.07 0.04 0.04 | 0.00 0.01 | -0.91 -0.96", "Se4 | 1.39 -1.39 -1.39 | 0.07 -0.04 -0.04 | 0.00 0.01 | -0.91 -0.96", "Zn1 | 2.89 0.07 -2.89 | -0.01 -0.04 0.02 | 0.00 0.00 | 0.85 0.85", "Zn2 | 2.89 -0.07 2.90 | -0.02 0.04 -0.02 | 0.00 0.00 | 0.85 0.85", "Zn3 | -2.90 -0.07 -2.89 | 0.02 0.04 0.02 | 0.00 0.00 | 0.85 0.85", "Zn4 | -2.90 -2.90 -0.07 | 0.02 0.02 0.04 | 0.00 0.00 | 0.85 0.85", "Zn5 | -2.90 0.07 2.90 | 0.02 -0.04 -0.02 | 0.00 0.00 | 0.85 0.85"]}, "curves_in_HSE06": {"columns": "x | Q in u½Å | the cell's energy in eV above its own minimum, of Ti_Zn(+2) | of Ti_Zn(+1). Brackets mark a point that the curve leaves out, as one charge's electrons are changing their state there or before it, and a dash one that wasn't obtained.", "points": ["-2.67 | -6.28 | 2.616 | (4.742)", "-1.99 | -4.68 | 1.412 | 3.145", "-1.32 | -3.11 | 0.609 | 1.887", "-0.65 | -1.53 | 0.144 | 0.949", "0.00 | 0.00 | 0.000 | 0.348", "0.25 | 0.59 | 0.020 | 0.196", "0.50 | 1.18 | 0.082 | 0.087", "0.75 | 1.77 | 0.183 | 0.022", "1.00 | 2.35 | 0.325 | 0.000", "1.63 | 3.85 | 0.857 | 0.141", "2.31 | 5.43 | 1.693 | 0.603", "2.98 | 7.02 | 2.817 | 1.406", "3.68 | 8.67 | 4.286 | 2.608"]}, "host_crystal": {"primitive_cell_Å": ["2.8333 -2.8333 0.0000", "-2.8333 0.0000 -2.8333", "2.8333 2.8333 0.0000"], "supercell_matrix": [[-3, 0, 3], [-3, 0, -3], [-3, -6, -3]], "nearest_image_Å": 17, "means_over_directions_in_r²SCAN": {"optical_permittivity": 6.41, "static_permittivity": 9.46, "mean_longitudinal_optical_phonon_meV": 31}, "masses_of_one_band_and_valley_in_HSE06": {"electron": {"density_of_states": 0.13, "harmonic_mean": 0.13}, "hole": {"density_of_states": 0.92, "harmonic_mean": 0.28}}}, "run_times": ["HSE06 relaxation and search for lower electronic states in our DFT code, 3 runs (216 atoms): 30 to 83 s each on one H100.", "HSE06 in our DFT code: both charges' relaxations, the points of both curves, and the searches for lower electronic states (216 atoms): 427 s on one H100.", "HSE06 relaxation of the perfect supercell, and band edges in the primitive cell, in our DFT code (216 atoms): 13 s on one H100.", "HSE06 electron–phonon couplings with the band edges in our DFT code (216 atoms): 91 s on one H100.", "DD-r²SCAN in our DFT code: both charges' relaxations, the points of both curves, and the searches for lower electronic states (216 atoms): 567 s on one H100.", "DD-r²SCAN relaxation of the perfect supercell, and band edges in the primitive cell, in our DFT code (216 atoms): 15 s on one H100.", "HISS in our DFT code: both charges' relaxations, the points of both curves, and the searches for lower electronic states (216 atoms): 418 s on one H100.", "HISS relaxation of the perfect supercell, and band edges in the primitive cell, in our DFT code (216 atoms): 23 s on one H100.", "r²SCAN in our DFT code: both charges' relaxations, the points of both curves, and the searches for lower electronic states (216 atoms): 1,416 s on 32 vCPUs (AMD EPYC).", "r²SCAN relaxation of the perfect supercell, and band edges in the primitive cell, in our DFT code (216 atoms): 143 s on 32 vCPUs (Intel Xeon)."]}